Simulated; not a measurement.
{"formula": "Ca2AuSb", "space_group": "Fm-3m", "property": "refractive index and optical absorption", "method": {"name": "r²SCAN with spin–orbit coupling, by independent particles, without excitons, local fields or phonons", "program": "dft"}, "notes": ["Optical spectrum by independent particles, in the DFT code with r²SCAN and spin–orbit coupling, on the structure that r²SCAN+rVV10 relaxed, without excitons, local fields or phonons. Each transition is smeared by 0.1 eV, which limits how well an onset is placed.", "The remaining notes are on the crystal's structure and ground state.", "The ground state's two gaps alone don't show whether spin–orbit coupling has inverted the bands.", "Without spin–orbit coupling, a narrow gap in r²SCAN+rVV10 of a compound of Sb, Te, Hg or Tl can be too wide as well as too narrow.", "With spin–orbit coupling a gap in r²SCAN+rVV10 is usually too narrow, unless the bands are inverted, so it needn't be nearer the real one than the gap without."], "caution": "Some of these results are doubtful; see the notes after them.", "values": {"refractive_index_at_589_nm": null, "onset_of_direct_absorption_at_1_per_μm_eV": null}, "structure": {"cell": {"a": 7.446}, "sites": [["Ca", "8c", 0.25, 0.25, 0.25], ["Au", "4a", 0, 0, 0], ["Sb", "4b", 0.5, 0.5, 0.5]], "relaxed_in": "r²SCAN+rVV10", "starting_structure": "a calculated one from the Open Quantum Materials Database"}, "ground_state": {"method": "r²SCAN+rVV10", "program": "dft", "energy_above_hull_meV_per_atom": 43, "magnetic_order": "none"}, "notes_on_the_results": {"notes": ["Since the spectrum couldn't be moved to HSE06's gap, none of the figures in these notes is given as a value.", "The coupling narrows r²SCAN's gap by more than the whole 0.36 eV in HSE06. So the spectrum isn't moved to HSE06's gap. r²SCAN's least direct gap is 0.11 eV with the coupling and 0.50 without, and its band gap 0.11 and 0.48.", "Averaged over polarisations, absorption reaches 1 per μm (10⁴ cm⁻¹) at 0.11 eV, which is at the band gap of 0.11 eV, and 10 per μm at 0.69 eV. At 589 nm (2.10 eV) it is 69 per μm.", "Up to 7 eV, the mean ε₂ has peaks of 48 at 1.1 eV and 6.9 at 6.0 eV.", "With the ions held, the mean permittivity is 54.94 in the static limit, for a long-wave index of 7.41. At 589 nm the refractive index is 3.03. That photon's energy lies above the direct gap, so the index there is the real part of a complex one, and can change fast with the wavelength. The index doesn't rise from 656 nm to 486, where it is 3.56 and 2.36, so it has no Abbe number.", "Sunlight (AM1.5G) offers 69.0 mA/cm² above the band gap of 0.11 eV, of which a film 500 nm thick on a mirror, with no reflection at its front, absorbs 68.9. With only the radiative loss of a perfect absorber with that gap, the film's efficiency would be 0.3%.", "Without the coupling, by the same functional and shift, absorption would reach 1 per μm at 0.50 eV, which is 0.02 eV above its band gap of 0.48 eV; at 589 nm the absorption would be 68 per μm and the index 3.49; the film's efficiency would be 13.7%.", "With the coupling the unshifted direct gap is under 0.15 eV. In this sum one k-point at so narrow a gap stands for its whole cell of the mesh, or is missed, so the absorption near the edge and the permittivity can be out several times over.", "The remaining notes are on the crystal's structure and ground state.", "Another structure of this formula, one from our own calculations in space group P2_1/m, lies 42 meV per atom below the crystal."], "on_the_method": {"known_error": "Our tests don't cover a spectrum that fails its checks."}}, "run_times": {"this_property": ["r²SCAN single point, 2 runs (4 atoms): 5 s (5×5×5 k-mesh) and 6 s (7×7×7 k-mesh) on 4 vCPUs (AMD EPYC).", "r²SCAN single point with band energies, 4 runs (4 atoms, 6×6×6 k-mesh): from 6 s (bands at 18 k-points) to 7 s (bands at 21 k-points) on 4 vCPUs (AMD EPYC), summing to 26 s.", "HSE06 single point with band energies (4 atoms, 5×5×5 k-mesh, bands at 2 k-points): 15 s on 16 vCPUs (AMD EPYC).", "r²SCAN+SOC single point with band energies (4 atoms, 5×5×5 k-mesh, with a search for the band edges over many further k-points): 6 s on 16 vCPUs (AMD EPYC).", "r²SCAN+SOC ground state and band symmetries (4 atoms, 6×6×6 k-mesh): 10 s on 16 vCPUs (AMD EPYC).", "r²SCAN+SOC single point with independent-particle optics (4 atoms, 7×7×7 k-mesh, 35×35×35 k-mesh for the optics, 60 empty bands): 8.2 min on 16 vCPUs (AMD EPYC).", "r²SCAN single point with independent-particle optics (4 atoms, 7×7×7 k-mesh, 35×35×35 k-mesh for the optics, 30 empty bands): 61 s on 16 vCPUs (AMD EPYC).", "r²SCAN single point with independent-particle optics (4 atoms, 7×7×7 k-mesh, 30 empty bands): 24 s on 4 vCPUs (AMD EPYC).", "Together these used 2.7 vCPU-hours."]}}